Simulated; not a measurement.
{"series": "added H (2/3 for each (1×1) cell), on H-ended (110) faces of the class: group IV", "what_changes": "the material, and with it the slab's cell and thickness", "about": "These values are gathered from the members' own records, and the series may have further members that aren't given here. A pair of members is compared in the methods that have both. The methods disagree on it if two put it in opposite orders, each by more than any stated margin, and it's otherwise too close to tell if one is within that margin. Signs are counted likewise. A percentage is null where the mean size is within the margin. Agreement between methods doesn't show that they're right.", "quantities": [{"quantity": "the mean energy of 1/2 H₂(g) → H(surface), in eV", "methods_and_checks": ["r²SCAN+rVV10, on the lowest structures that a search on learned potentials and DFT's relaxations found. A mean or a change counts from the starting surface. RPBE, rev-vdW-DF2 and HSE06 are single points on the r²SCAN+rVV10 structures and lattice, and of those only rev-vdW-DF2 has dispersion. The cell keeps the untreated lattice, so a modified layer can be strained. Energies have no zero-point, thermal or spin–orbit terms, and none is a barrier. Against measurements, r²SCAN+rVV10 overbound atoms on metals by a mean 12% of their bonds (28% for halogens), where RPBE erred by 5%, and its shifts of levels were off by 38%. Both missed our marks. No binding energy was checked on a semiconductor."], "members": [{"member": "Ge(110), with one H on each top Ge atom, at 2.9 per nm²", "note": "Back bonds broken in the cell: 3. Added atoms that lie beneath a neighbour: 0. Atoms other than H, N, O, S and halogens that lie over 1.2 Å from the starting places that they best match: 1 Ge (up to 4.0 Å; 1 lifted by over 1.5 Å, and at most 2.1). New bonds among the surface's own atoms: 1 Ge–Ge.", "r²SCAN+rVV10": 0.19, "RPBE": 0.26, "rev-vdW-DF2": 0.22, "HSE06": 0.19}, {"member": "Si(110), with one H on each top Si atom, at 3.2 per nm²", "note": "Back bonds broken in the cell: 3. Added atoms that lie beneath a neighbour: 0. Atoms other than H, N, O, S and halogens that lie over 1.2 Å from the starting places that they best match: 1 Si (up to 3.9 Å; 1 lifted by over 1.5 Å, and at most 2.0). New bonds among the surface's own atoms: 1 Si–Si.", "r²SCAN+rVV10": 0.09, "RPBE": 0.17, "rev-vdW-DF2": 0.1, "HSE06": 0.09}], "agreement": {"margin": 0.03, "all methods": {"on_each_member's_sign": {"agree": 2, "disagree": 0}, "on_each_pair's_order": {"agree": 1, "disagree": 0}}, "RPBE against r²SCAN+rVV10": {"on_each_member's_sign": {"agree": 2, "disagree": 0}, "on_each_pair's_order": {"agree": 1, "disagree": 0}, "mean_difference": 0.075, "mean_absolute_difference_as_percent_of_the_mean_size": 53.6, "mean_absolute_difference_in_changes_between_members_as_percent_of_their_mean_size": 10.0}, "rev-vdW-DF2 against r²SCAN+rVV10": {"on_each_member's_sign": {"agree": 2, "disagree": 0}, "on_each_pair's_order": {"agree": 1, "disagree": 0}, "mean_difference": 0.02, "mean_absolute_difference_as_percent_of_the_mean_size": 14.3, "mean_absolute_difference_in_changes_between_members_as_percent_of_their_mean_size": 20.0}, "HSE06 against r²SCAN+rVV10": {"on_each_member's_sign": {"agree": 2, "disagree": 0}, "on_each_pair's_order": {"agree": 1, "disagree": 0}, "mean_difference": 0.0, "mean_absolute_difference_as_percent_of_the_mean_size": 0.0, "mean_absolute_difference_in_changes_between_members_as_percent_of_their_mean_size": 0.0}}}, {"quantity": "the rise of the vacuum level over the slab's inside, in eV", "methods_and_checks": ["r²SCAN+rVV10, on the lowest structures that a search on learned potentials and DFT's relaxations found. A mean or a change counts from the starting surface. RPBE, rev-vdW-DF2 and HSE06 are single points on the r²SCAN+rVV10 structures and lattice, and of those only rev-vdW-DF2 has dispersion. The cell keeps the untreated lattice, so a modified layer can be strained. Energies have no zero-point, thermal or spin–orbit terms, and none is a barrier. Against measurements, r²SCAN+rVV10 overbound atoms on metals by a mean 12% of their bonds (28% for halogens), where RPBE erred by 5%, and its shifts of levels were off by 38%. Both missed our marks. No binding energy was checked on a semiconductor. A rebuilt layer's shift of levels depends on the structure that its search ended in, which all the methods share. In 76 such layers a second search moved it by a mean 22% (0.24 eV) in r²SCAN+rVV10, and by up to 2 eV, with a change of sign. It moved 78 plain overlayers' shifts by a mean 4%, and seven of those by 0.05 to 0.5 eV."], "members": [{"member": "Ge(110), with one H on each top Ge atom, at 2.9 per nm²", "r²SCAN+rVV10": 0.02, "RPBE": 0.03, "rev-vdW-DF2": 0.02, "HSE06": 0.03}, {"member": "Si(110), with one H on each top Si atom, at 3.2 per nm²", "r²SCAN+rVV10": 0.04, "RPBE": 0.05, "rev-vdW-DF2": 0.04, "HSE06": 0.05}], "agreement": {"margin": 0.03, "all methods": {"on_each_member's_sign": {"agree": 1, "disagree": 0, "too_close_to_tell": 1}, "on_each_pair's_order": {"agree": 0, "disagree": 0, "too_close_to_tell": 1}}, "RPBE against r²SCAN+rVV10": {"on_each_member's_sign": {"agree": 1, "disagree": 0, "too_close_to_tell": 1}, "on_each_pair's_order": {"agree": 0, "disagree": 0, "too_close_to_tell": 1}, "mean_difference": 0.01, "mean_absolute_difference_as_percent_of_the_mean_size": null, "mean_absolute_difference_in_changes_between_members_as_percent_of_their_mean_size": null}, "rev-vdW-DF2 against r²SCAN+rVV10": {"on_each_member's_sign": {"agree": 1, "disagree": 0, "too_close_to_tell": 1}, "on_each_pair's_order": {"agree": 0, "disagree": 0, "too_close_to_tell": 1}, "mean_difference": 0.0, "mean_absolute_difference_as_percent_of_the_mean_size": null, "mean_absolute_difference_in_changes_between_members_as_percent_of_their_mean_size": null}, "HSE06 against r²SCAN+rVV10": {"on_each_member's_sign": {"agree": 1, "disagree": 0, "too_close_to_tell": 1}, "on_each_pair's_order": {"agree": 0, "disagree": 0, "too_close_to_tell": 1}, "mean_difference": 0.01, "mean_absolute_difference_as_percent_of_the_mean_size": null, "mean_absolute_difference_in_changes_between_members_as_percent_of_their_mean_size": null}}}]}